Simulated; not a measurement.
{"material": "I4/mmm NbGa₃(001) on Pm-3m HoRh(100)", "family": "joints between two conductors", "design": {"substrate": "HoRh", "film": "NbGa3", "fit": 1}, "method": "One abrupt interface between two stoichiometric slabs in vacuum, at 0 K, with the film strained to the substrate. Indices are on the axes of each space group's standard setting. Each crystal was relaxed beforehand in r²SCAN+rVV10 in VASP. The learned potential PET-MAD ranked its faces and endings, and with D3 chose the arrangement, and but for magnetic metals and some other magnets set the film's thinning and inner displacements and each slab's far face, which DFT holds as they are. r²SCAN+rVV10 in our DFT code (PAW, 480 eV, dipole correction) relaxed up to 6 Å on each side of the interface, and the same atoms of each slab alone, for up to three pairs of endings. The values are those of the pair with the highest work of separation less the cost of its two cuts, which is the potential's less what the bare slabs gain in DFT.", "check_against_measurements": {"summary": "The works were compared with published values for 30 pairs. The 6 pairs of solid elements, whose values rest on estimated surface energies, were 0.27 J/m² off (root mean square), but the 24 of a metal on a carbide, nitride or boride, mostly measured as liquid drops and then raised by 28% (the median by which the solid metals' calculated surface energies exceed their liquids' measured surface tensions), were 1.3 J/m² too high on average, and their differences hardly beat predicting none (1.15 against 1.26 J/m²). The work functions of 41 faces, nearly all of elements, were 0.31 eV off, and 0.11 eV too low on average. Works between other compounds, and the distance, are unchecked. About a fifth of the library was added after this comparison: most of its magnets, ordered alloys and semimetals, every crystal of over 24 atoms, and those with Pr, Nd or a noble gas.", "properties": {"work of separation": {"bar": "missed, with an error in a change of 1.18 J/m², against a bar of 0.45 and 1.44 for predicting no change", "least_change_taken_as_resolved": "1.45 J/m²"}, "contact potential": {"bar": "missed, with an error in a change of 0.41 eV, against a bar of 0.30 and 0.82 for predicting no change", "least_change_taken_as_resolved": "0.45 eV"}}}, "known_limit": "Where our DFT code holds a lanthanide's 4f shell in the core, it uses pslibrary's PAW files with an added f projector. That projector was set by agreement with VASP, so a repeat in VASP isn't wholly independent.", "warnings": ["The 4f electrons of Ho are held in the core, as for a trivalent atom, by pslibrary's PAW files with an added f projector that was set by agreement with VASP.", "Nothing tests how far the two crystals would react in time, or whether this interface could be grown. Other faces, endings or oxygen contents can give very different values."], "substrate": {"formula": "HoRh", "space_group": "Pm-3m", "lattice_lengths_A": [3.374, 3.374, 3.374], "face": "(100)", "cells_in_the_ending": 1, "outer_planes_before_relaxing": "Rh, Ho at 1.7 Å", "on_the_relaxed_bare_face": "each element's outermost atom lies at a depth of 0.0 Å for Rh and 1.3 Å for Ho", "bare_work_function_eV": 4.13}, "film": {"formula": "NbGa3", "space_group": "I4/mmm", "lattice_lengths_A": [3.779, 3.779, 8.69], "face": "(001)", "cells_in_the_ending": 1, "outer_planes_before_relaxing": "Ga₂, NbGa at 2.2 Å", "on_the_relaxed_bare_face": "each element's outermost atom lies at a depth of 0.0 Å for Ga and 2.3 Å for Nb", "note": "The lattice lengths are the unstrained crystal's, and the bare levels the strained film's.", "bare_work_function_eV": 4.61}, "fit": "4 cells of NbGa₃(001) on 5 of HoRh(100), with [010] along [012], in 56.9 Å² and 88 atoms; the film is strained by −0.2% and −0.2% in the plane and +0.1% along its normal", "values": {"work_of_separation_J_per_m2": 3.74, "shortest_distance_across_A": 2.43, "contact_potential_eV": 0.47}, "standard_errors": {"work_of_separation_J_per_m2": 0.15, "contact_potential_eV": 0.11}, "definitions": {"work_of_separation_J_per_m2": "The energy to part the interface into two relaxed slabs, with the film still strained.", "shortest_distance_across_A": "The shortest distance between an atom of the substrate and one of the film.", "contact_potential_eV": "The film's work function less the substrate's, on the bare faces that join.", "standard_errors": "Rough allowances for tied endings, a field in a slab, charge in r²SCAN's bands or a semimetal's gap on the k-mesh. They aren't statistical, and leave out the method's own error."}, "search": ["the learned potential PET-MAD, with D3's dispersion, relaxed 32 placings of 4 pairs of endings, and has a work of separation of 3.81 J/m² for this one", "HoRh ends, before relaxing and in one cell of its face, in Rh, Ho at 1.7 Å", "NbGa₃ ends, before relaxing and in one cell of its face, in Ga₂, NbGa at 2.2 Å", "the potential has no spin, and was given Y in place of Ho"], "other_endings": ["in the same DFT with NbGa₃ ending in NbGa, Ga₂ at 2.2 Å, which ranks 0.17 J/m² behind: contact potential +0.24 eV and work of separation 3.44 J/m², with a bare work function of 4.38 eV for NbGa₃ and Ga–Rh nearest across (its joined cell's furthest atom, of Ga, moved 0.77 Å)", "in the same DFT with HoRh ending in Ho, Rh at 1.7 Å, which ranks 0.90 J/m² behind: contact potential +1.02 eV and work of separation 2.82 J/m², with a bare work function of 3.59 eV for HoRh and Ga–Ho nearest across (its joined cell's furthest atom, of Ho, moved 0.21 Å)", "another pair of endings ties with the first, in this ranking or in the potential's alone, so its values could have come first"], "bonding": "shortest distance across 2.43 Å (Ga–Rh, the film's atom first); contacts within 1.17 times their covalent radii and 0.7 Å of both atoms' shortest: Ga–Rh 28.1 per nm² at 2.43–2.72 Å", "structure": {"cell_A": [[3.374, 6.748, 0.0], [-6.748, 3.374, 0.0], [0.0, 0.0, 38.4]], "symbols": "Ho Rh Ho Rh Ho Rh Ho Rh Ho Rh Ho Rh Ho Rh Ho Rh Ho Rh Ho Rh Ho Rh Ho Rh Ho Rh Ho Rh Ho Rh Ho Rh Ho Rh Ho Rh Ho Rh Ho Rh Nb Ga Ga Ga Nb Ga Ga Ga Nb Ga Ga Ga Nb Ga Ga Ga Nb Ga Ga Ga Nb Ga Ga Ga Nb Ga Ga Ga Nb Ga Ga Ga Nb Ga Ga Ga Nb Ga Ga Ga Nb Ga Ga Ga Nb Ga Ga Ga", "substrate_atoms": 40, "positions_from_the_learned_potential_A": [[-3.37, 3.38, 6.81], [-1.69, 5.06, 8.4], [-3.37, 3.38, 10.19], [-1.69, 5.06, 11.9], [-3.37, 3.37, 13.59], [-1.73, 5.03, 15.28], [-3.48, 3.3, 17.02], [-2.05, 4.86, 18.51], [-3.37, 6.75, 6.81], [-1.69, 8.43, 8.4], [-3.37, 6.75, 10.19], [-1.69, 8.44, 11.9], [-3.37, 6.75, 13.59], [-1.66, 8.39, 15.27], [-3.38, 6.75, 16.94], [-1.47, 8.05, 18.52], [0.0, 0.0, 6.81], [-5.06, 5.06, 8.4], [-6.74, 3.38, 10.19], [-5.06, 5.06, 11.9], [0.0, 0.0, 13.59], [-5.09, 5.1, 15.27], [-6.65, 3.46, 17.01], [-5.27, 5.43, 18.5], [0.0, 3.38, 6.81], [1.68, 5.06, 8.4], [0.0, 3.38, 10.19], [1.69, 5.06, 11.9], [0.0, 3.37, 13.59], [1.73, 5.09, 15.28], [-0.08, 3.48, 17.03], [2.09, 5.29, 18.53], [0.0, 6.75, 6.81], [-1.69, 1.69, 8.4], [0.0, 6.75, 10.19], [-1.69, 1.69, 11.9], [0.0, 6.75, 13.59], [-1.69, 1.69, 15.3], [0.08, 6.65, 17.02], [-1.69, 1.69, 18.89], [-5.07, 3.37, 31.12], [-2.53, 4.21, 31.59], [-4.22, 5.06, 29.09], [-3.38, 2.53, 29.09], [-2.54, 4.21, 26.83], [-5.07, 3.37, 26.97], [-3.37, 2.54, 24.7], [-4.23, 5.06, 24.72], [-5.07, 3.37, 22.5], [-2.52, 4.21, 22.59], [-3.95, 5.02, 20.48], [-3.54, 2.5, 20.32], [-3.38, 6.74, 31.12], [-0.85, 7.58, 31.59], [-2.54, 8.43, 29.09], [-1.69, 5.9, 29.09], [-0.85, 7.59, 26.83], [-3.38, 6.75, 26.97], [-1.69, 5.9, 24.72], [-2.53, 8.43, 24.72], [-3.38, 6.74, 22.6], [-0.84, 7.6, 22.6], [-2.81, 8.48, 20.49], [-1.65, 6.18, 20.49], [-1.69, 1.68, 31.12], [0.84, 2.52, 31.59], [-0.85, 3.37, 29.09], [-0.01, 0.84, 29.09], [0.84, 2.53, 26.83], [-1.69, 1.68, 26.97], [-0.01, 0.84, 24.7], [-0.84, 3.36, 24.7], [-1.7, 1.68, 22.49], [0.83, 2.51, 22.59], [-0.88, 3.54, 20.31], [0.15, 0.87, 20.3], [-0.01, 5.06, 31.12], [2.53, 5.89, 31.59], [0.84, 6.75, 29.09], [1.68, 4.22, 29.09], [2.52, 5.9, 26.83], [-0.01, 5.06, 26.97], [1.68, 4.22, 24.72], [0.83, 6.76, 24.7], [-0.0, 5.06, 22.5], [2.51, 5.91, 22.59], [0.86, 6.59, 20.3], [1.63, 3.94, 20.47]], "relaxed_positions_A": [[-3.37, 3.38, 6.81], [-1.69, 5.06, 8.4], [-3.37, 3.38, 10.19], [-1.69, 5.06, 11.9], [-3.37, 3.37, 13.59], [-1.71, 5.04, 15.23], [-3.48, 3.29, 16.98], [-2.05, 4.89, 18.39], [-3.37, 6.75, 6.81], [-1.69, 8.43, 8.4], [-3.37, 6.75, 10.19], [-1.69, 8.44, 11.9], [-3.37, 6.75, 13.59], [-1.66, 8.41, 15.23], [-3.38, 6.75, 16.86], [-1.52, 8.07, 18.39], [0.0, 0.0, 6.81], [-5.06, 5.06, 8.4], [-6.74, 3.38, 10.19], [-5.06, 5.06, 11.9], [0.0, 0.0, 13.59], [-5.08, 5.09, 15.23], [-6.65, 3.45, 16.98], [-5.23, 5.42, 18.39], [0.0, 3.38, 6.81], [1.68, 5.06, 8.4], [0.0, 3.38, 10.19], [1.69, 5.06, 11.9], [0.0, 3.37, 13.59], [1.71, 5.08, 15.23], [-0.08, 3.48, 16.98], [2.05, 5.24, 18.39], [0.0, 6.75, 6.81], [-1.69, 1.69, 8.4], [0.0, 6.75, 10.19], [-1.69, 1.69, 11.9], [0.0, 6.75, 13.59], [-1.69, 1.69, 15.29], [0.08, 6.65, 16.98], [-1.69, 1.69, 18.79], [-5.06, 3.37, 31.12], [-2.53, 4.21, 31.58], [-4.22, 5.06, 29.08], [-3.38, 2.53, 29.08], [-2.54, 4.22, 26.82], [-5.07, 3.37, 26.96], [-3.37, 2.53, 24.69], [-4.23, 5.06, 24.7], [-5.07, 3.37, 22.42], [-2.52, 4.21, 22.54], [-3.9, 5.0, 20.37], [-3.57, 2.43, 20.24], [-3.38, 6.74, 31.12], [-0.84, 7.58, 31.58], [-2.53, 8.43, 29.08], [-1.69, 5.9, 29.08], [-0.85, 7.59, 26.82], [-3.38, 6.75, 26.96], [-1.69, 5.9, 24.7], [-2.53, 8.43, 24.7], [-3.38, 6.75, 22.53], [-0.84, 7.6, 22.54], [-2.85, 8.49, 20.37], [-1.64, 6.22, 20.37], [-1.69, 1.68, 31.12], [0.84, 2.52, 31.58], [-0.85, 3.37, 29.08], [-0.0, 0.84, 29.08], [0.84, 2.53, 26.82], [-1.69, 1.69, 26.96], [-0.02, 0.84, 24.69], [-0.85, 3.36, 24.69], [-1.69, 1.69, 22.44], [0.83, 2.52, 22.54], [-0.94, 3.57, 20.24], [0.19, 0.93, 20.23], [-0.0, 5.06, 31.12], [2.53, 5.9, 31.58], [0.84, 6.75, 29.08], [1.68, 4.22, 29.08], [2.53, 5.9, 26.82], [-0.0, 5.06, 26.96], [1.68, 4.22, 24.7], [0.84, 6.76, 24.69], [-0.0, 5.06, 22.42], [2.52, 5.91, 22.54], [0.93, 6.55, 20.24], [1.63, 3.9, 20.37]], "largest_force_eV_per_A": 0.028}, "run_times": ["structure search with the learned potential PET-MAD and D3 (88 atoms): 248 s on 16 vCPUs (AMD EPYC).", "r²SCAN+rVV10 relaxation of a slab in our DFT code, 7 runs (40 to 88 atoms): 40 to 408 s each on 16 vCPUs (AMD EPYC, Intel Xeon).", "r²SCAN+rVV10 single point of a slab in our DFT code, 6 runs (40 to 88 atoms): 34 to 720 s each on 16 vCPUs (AMD EPYC, Intel Xeon).", "r²SCAN+rVV10 single point of a slab in our DFT code (88 atoms): 1,275 s on 16 vCPUs (Intel Xeon)."]}